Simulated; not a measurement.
{"formula": "Ca3Mn2O7", "space_group": "Cmc2_1", "property": "a calculation that gave no result", "of": {"calculation": "magnetocrystalline anisotropy", "settings": {"functional": "r2SCAN", "self-consistent": false}}, "method": {"name": "magnetocrystalline anisotropy, for the crystal as relaxed in r²SCAN+U (U = 1.7 eV on Mn)", "program": "dft"}, "notes": ["The remaining notes are on the crystal's structure and ground state.", "In our tests on oxides, the gap in r²SCAN with a U missed measured ones by 0.5 eV on average, and was about as often too wide as too narrow.", "r²SCAN+U can choose the wrong magnetic order, or give one to a crystal that really has none."], "structure": {"cell": {"a": 19.327, "b": 5.245, "c": 5.243}, "sites": [["Ca", "4a", 0, 0.253, 0], ["Ca", "8b", 0.1866, 0.2562, 0.9436], ["Mn", "8b", 0.098, 0.2492, 0.4688], ["O", "4a", 0, 0.1928, 0.46], ["O", "8b", 0.0866, 0.4619, 0.7573], ["O", "8b", 0.108, 0.0373, 0.1823], ["O", "8b", 0.1955, 0.2914, 0.4743]], "relaxed_in": "r²SCAN+U (U = 1.7 eV on Mn)", "starting_structure": "a measured one from the Crystallography Open Database"}, "ground_state": {"method": "r²SCAN+U", "program": "dft", "energy_above_hull_meV_per_atom": 5, "magnetic_order": "antiferromagnetic"}, "notes_on_the_results": {"notes": ["The anisotropy is not settled, since the spins' response to spin–orbit coupling comes out unstable. An unstable response may be the method's fault, or the calculated collinear order may be no minimum."]}, "run_times": {"this_calculation": ["r²SCAN single point with force-theorem magnetic anisotropy, stopped by an error, 3 runs (24 atoms, 36 k-points, spin-polarised): 33 to 57 s each on 16 vCPUs (AMD EPYC), summing to 2.1 min."]}}